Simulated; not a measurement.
{"material": "amorphous Si₀.₆Hf₀.₄O₂ on Ge", "family": "amorphous insulators on silicon, germanium and other cubic channels", "design": {"channel": "Ge", "host": "Si", "guest": "Hf", "share": 0.4, "nitrogen": 0}, "what": "one cell of amorphous Si₀.₆Hf₀.₄O₂", "formula": "Hf14O70Si21", "method": "Quenched from the melt with the learned potential PET-MAD, which also gave the vibrations, and relaxed with its cell in r²SCAN (our DFT code). The gap with vibrations is from one snapshot, so its difference from the gap at rest is noisy. A gap is at Γ. It passes over one filled level for every 20 anions, and up to as many empty ones that are spread over fewer than ten atoms. The optical permittivity is from r²SCAN in VASP.", "check_against_measurements": {"summary": "This method failed its check, against internal photoemission from one group on 12 channels and photoemission from seven groups on silicon. Between channels, a change in the insulator's conduction edge over the channel's valence edge was 0.68 eV off (root mean square), where 0.5 was allowed and predicting no change gives 0.70. A change of insulator was 0.69 eV off for electrons, against 0.64, and 0.87 for holes, against 0.92. Without silica, both were about twice as far off as predicting no change. Against internal photoemission, the conduction edges of insulators other than silica lay 0.5 eV too low on silicon, on average, and 0.5 eV too high on germanium. Barriers for holes were 0.7 eV too high on average, and Al₂O₃'s and HfO₂'s on silicon 0.9 to 2.3 eV too high. Nine of the alloy channels weren't compared, SiGe among them. The channel's gap, which the barrier for electrons subtracts, is unchecked, as are the density, the permittivity and the bonds.", "properties": {}}, "caveats": ["By our own rule, a cell is partly crystallised if its cations' strongest Bragg peak is over half a perfect crystal's. Glassy ones have 0.15 to 0.4 of it, and some lie between.", "The hybrid's gaps of these glasses can miss those of real films by about 2 eV either way. Silica's is 9.9 eV against a measured 8.9 (Afanas'ev and Stesmans, 2000)."], "quench_ps": 13.8, "partly_crystallised": false, "density_g_cm3": 4.25, "optical_permittivity_zz": 2.533, "gap_ev": {"r2scan": 5.332, "hse06": 6.407, "dielectric_dependent_pbe0": 8.57, "dielectric_dependent_pbe0_with_vibrations": 8.195}, "cations": {"Hf": {"anions_around": 5.5, "median_bond_angstrom": 2.037}, "Si": {"anions_around": 4.0, "median_bond_angstrom": 1.619}}, "largest_force_left_ev_angstrom": 0.058, "structure_from_learned_potential": {"lattice_angstrom": [[11.76, 0.0, 0.0], [0.0, 11.76, 0.0], [0.0, 0.0, 11.76]], "sites_fractional": [["O", 0.4371, 0.9106, 0.3815], ["O", 0.6509, 0.9422, 0.2995], ["O", 0.7201, 0.8448, 0.0999], ["O", 0.2075, 0.9551, 0.4603], ["O", 0.2698, 0.9031, 0.9199], ["O", 0.0975, 0.9566, 0.0604], ["O", 0.7962, 0.0082, 0.7315], ["Si", 0.1414, 0.5162, 0.8275], ["Si", 0.0959, 0.0298, 0.4202], ["O", 0.2683, 0.2588, 0.9115], ["Si", 0.4025, 0.6773, 0.6777], ["O", 0.6281, 0.2407, 0.0045], ["O", 0.9103, 0.8727, 0.599], ["Si", 0.18, 0.607, 0.5803], ["Si", 0.631, 0.313, 0.3537], ["O", 0.8882, 0.4162, 0.5652], ["Hf", 0.8079, 0.0917, 0.3696], ["O", 0.833, 0.1039, 0.9693], ["O", 0.1038, 0.7132, 0.5366], ["O", 0.1434, 0.0683, 0.292], ["Hf", 0.8937, 0.4543, 0.1758], ["Hf", 0.1152, 0.2326, 0.2287], ["Si", 0.7908, 0.9404, 0.6141], ["O", 0.9052, 0.6429, 0.7254], ["O", 0.6364, 0.3907, 0.2371], ["O", 0.2523, 0.536, 0.9031], ["Si", 0.8978, 0.5931, 0.8568], ["O", 0.763, 0.0263, 0.512], ["O", 0.4098, 0.6507, 0.0589], ["O", 0.5141, 0.3981, 0.8452], ["Hf", 0.8252, 0.7156, 0.1029], ["O", 0.898, 0.4409, 0.3391], ["O", 0.6077, 0.0434, 0.1098], ["O", 0.3001, 0.9261, 0.1443], ["Si", 0.1568, 0.261, 0.8312], ["O", 0.5097, 0.3094, 0.415], ["Hf", 0.2862, 0.8877, 0.306], ["O", 0.3245, 0.4196, 0.4145], ["O", 0.3188, 0.7194, 0.2618], ["Hf", 0.4118, 0.5163, 0.9568], ["O", 0.0915, 0.1202, 0.5207], ["O", 0.3837, 0.3849, 0.0509], ["O", 0.6867, 0.8504, 0.62], ["Si", 0.4338, 0.683, 0.1905], ["Si", 0.8568, 0.3604, 0.443], ["Hf", 0.1106, 0.6879, 0.2031], ["Hf", 0.2412, 0.0978, 0.5988], ["O", 0.6784, 0.1893, 0.3217], ["O", 0.1304, 0.334, 0.3577], ["O", 0.1641, 0.5489, 0.292], ["Si", 0.6982, 0.9608, 0.169], ["O", 0.1467, 0.496, 0.5114], ["Si", 0.5508, 0.853, 0.3337], ["Si", 0.6367, 0.7419, 0.5538], ["O", 0.9451, 0.8034, 0.1749], ["O", 0.7975, 0.4996, 0.8322], ["O", 0.4248, 0.1566, 0.0351], ["O", 0.9684, 0.5974, 0.1429], ["O", 0.1784, 0.1793, 0.7265], ["O", 0.6081, 0.7649, 0.422], ["O", 0.5206, 0.7888, 0.2142], ["O", 0.12, 0.8367, 0.2841], ["Si", 0.3977, 0.3309, 0.4914], ["Hf", 0.9312, 0.2269, 0.0219], ["O", 0.8548, 0.6893, 0.942], ["O", 0.8935, 0.2309, 0.4128], ["O", 0.7396, 0.2735, 0.8023], ["O", 0.017, 0.3461, 0.1369], ["O", 0.1781, 0.7487, 0.0645], ["O", 0.1377, 0.5995, 0.7142], ["Hf", 0.7839, 0.5144, 0.6498], ["Si", 0.26, 0.8757, 0.7855], ["O", 0.0216, 0.5453, 0.8929], ["O", 0.127, 0.842, 0.7601], ["O", 0.6289, 0.4613, 0.6697], ["O", 0.591, 0.4942, 0.0334], ["O", 0.8224, 0.0123, 0.2071], ["O", 0.7417, 0.5738, 0.1711], ["Si", 0.1918, 0.4524, 0.387], ["O", 0.7175, 0.3705, 0.4454], ["O", 0.8208, 0.3679, 0.0371], ["Si", 0.5546, 0.1235, 0.0112], ["O", 0.2983, 0.9747, 0.7005], ["Si", 0.2132, 0.8836, 0.0441], ["O", 0.7304, 0.642, 0.5593], ["O", 0.9863, 0.1372, 0.156], ["O", 0.4387, 0.5666, 0.7579], ["O", 0.3384, 0.2108, 0.521], ["O", 0.0446, 0.2308, 0.9045], ["Si", 0.6143, 0.5091, 0.1702], ["Hf", 0.0033, 0.9637, 0.1995], ["Si", 0.3326, 0.2584, 0.0324], ["Hf", 0.0156, 0.7667, 0.6657], ["O", 0.2463, 0.2341, 0.1349], ["Hf", 0.6814, 0.375, 0.9233], ["O", 0.5114, 0.574, 0.2342], ["O", 0.5788, 0.0625, 0.8899], ["O", 0.9679, 0.9932, 0.3782], ["O", 0.344, 0.766, 0.7618], ["O", 0.4266, 0.3879, 0.6175], ["Hf", 0.7315, 0.1118, 0.841], ["O", 0.3146, 0.6349, 0.5801], ["Si", 0.5026, 0.4461, 0.7148], ["O", 0.1381, 0.3886, 0.781], ["O", 0.5187, 0.7124, 0.6182]]}, "structure_after_r2scan": {"lattice_angstrom": [[11.911, 0.409, -0.148], [0.409, 11.898, 0.19], [-0.148, 0.19, 11.621]], "sites_fractional": [["O", 0.4327, 0.9101, 0.3589], ["O", 0.6444, 0.927, 0.2967], ["O", 0.7248, 0.8578, 0.0985], ["O", 0.2103, 0.9089, 0.4575], ["O", 0.2367, 0.8972, 0.9078], ["O", 0.075, 0.9514, 0.0576], ["O", 0.7756, 0.9917, 0.7303], ["Si", 0.1379, 0.5272, 0.8297], ["Si", 0.122, 0.0118, 0.4239], ["O", 0.2619, 0.2692, 0.9217], ["Si", 0.3916, 0.6839, 0.6679], ["O", 0.631, 0.2547, 0.0049], ["O", 0.8863, 0.8588, 0.5895], ["Si", 0.175, 0.6024, 0.571], ["Si", 0.6441, 0.3142, 0.3524], ["O", 0.8865, 0.4274, 0.5705], ["Hf", 0.8359, 0.1014, 0.3797], ["O", 0.8444, 0.0915, 0.9784], ["O", 0.085, 0.6998, 0.5182], ["O", 0.1655, 0.0509, 0.2938], ["Hf", 0.8922, 0.4484, 0.173], ["Hf", 0.1228, 0.2212, 0.2389], ["Si", 0.7713, 0.9371, 0.6059], ["O", 0.8998, 0.6478, 0.7239], ["O", 0.6514, 0.3927, 0.2343], ["O", 0.257, 0.5356, 0.8908], ["Si", 0.9006, 0.6061, 0.8616], ["O", 0.7641, 0.0362, 0.5083], ["O", 0.4045, 0.6491, 0.0508], ["O", 0.5018, 0.3929, 0.8469], ["Hf", 0.8184, 0.7171, 0.102], ["O", 0.8934, 0.4367, 0.3393], ["O", 0.6219, 0.0633, 0.1202], ["O", 0.2834, 0.9096, 0.1302], ["Si", 0.1458, 0.2727, 0.8476], ["O", 0.5224, 0.3037, 0.4072], ["Hf", 0.2826, 0.8738, 0.2983], ["O", 0.3354, 0.4197, 0.4088], ["O", 0.3285, 0.7104, 0.2624], ["Hf", 0.4113, 0.5116, 0.9589], ["O", 0.1306, 0.1128, 0.5111], ["O", 0.3773, 0.3885, 0.0614], ["O", 0.6644, 0.8608, 0.5926], ["Si", 0.4351, 0.6805, 0.1818], ["Si", 0.8582, 0.3647, 0.452], ["Hf", 0.0957, 0.6816, 0.1954], ["Hf", 0.2543, 0.129, 0.6191], ["O", 0.7034, 0.1953, 0.3194], ["O", 0.1479, 0.3283, 0.358], ["O", 0.1626, 0.5451, 0.2898], ["Si", 0.703, 0.9647, 0.1793], ["O", 0.1585, 0.4856, 0.5121], ["Si", 0.5444, 0.8449, 0.3155], ["Si", 0.6158, 0.7471, 0.5463], ["O", 0.9396, 0.7933, 0.1784], ["O", 0.8207, 0.5012, 0.8458], ["O", 0.4338, 0.1688, 0.0391], ["O", 0.9598, 0.5895, 0.1376], ["O", 0.1704, 0.2057, 0.7327], ["O", 0.5946, 0.7492, 0.4092], ["O", 0.518, 0.784, 0.1946], ["O", 0.1164, 0.8252, 0.2741], ["Si", 0.4192, 0.3369, 0.4904], ["Hf", 0.929, 0.2162, 0.0335], ["O", 0.8427, 0.7013, 0.9384], ["O", 0.9069, 0.2356, 0.4388], ["O", 0.7549, 0.2631, 0.8093], ["O", 0.0168, 0.3347, 0.144], ["O", 0.1609, 0.7418, 0.0567], ["O", 0.131, 0.6001, 0.7057], ["Hf", 0.7889, 0.5224, 0.6644], ["Si", 0.2416, 0.8782, 0.7719], ["O", 0.0311, 0.5806, 0.9], ["O", 0.1156, 0.8497, 0.7276], ["O", 0.6469, 0.4608, 0.7223], ["O", 0.5913, 0.4933, 0.0249], ["O", 0.8248, 0.0024, 0.2287], ["O", 0.7395, 0.5746, 0.16], ["Si", 0.2005, 0.4464, 0.3846], ["O", 0.7199, 0.3701, 0.4515], ["O", 0.8205, 0.3597, 0.0392], ["Si", 0.5647, 0.1411, 0.0157], ["O", 0.2867, 0.9851, 0.7027], ["Si", 0.1914, 0.8748, 0.0359], ["O", 0.7038, 0.6404, 0.5773], ["O", 0.9823, 0.1331, 0.1823], ["O", 0.4449, 0.5755, 0.7498], ["O", 0.3621, 0.2276, 0.5435], ["O", 0.0451, 0.2253, 0.9204], ["Si", 0.62, 0.5093, 0.162], ["Hf", 0.9991, 0.9505, 0.2058], ["Si", 0.3321, 0.2647, 0.0428], ["Hf", 0.0084, 0.7613, 0.6506], ["O", 0.2498, 0.231, 0.1441], ["Hf", 0.6867, 0.3773, 0.9114], ["O", 0.5179, 0.5711, 0.2282], ["O", 0.5894, 0.0774, 0.8964], ["O", 0.9896, 0.9951, 0.389], ["O", 0.3287, 0.769, 0.7519], ["O", 0.4636, 0.4047, 0.6037], ["Hf", 0.7416, 0.103, 0.8463], ["O", 0.3041, 0.6365, 0.5747], ["Si", 0.5114, 0.4532, 0.7202], ["O", 0.1101, 0.401, 0.8032], ["O", 0.4961, 0.7337, 0.6061]]}, "run_times": ["r²SCAN and HSE06 on the channel's crystal in our DFT code (8 atoms): 44 s on 16 vCPUs (Intel Xeon).", "melt, quench and vibrations of the glass with PET-MAD, 6 runs (105 atoms): 2,410 to 2,754 s each on 4 vCPUs (AMD EPYC).", "r²SCAN relaxation of the glass in our DFT code, 6 runs (105 atoms): 123 to 707 s each on 16 vCPUs (AMD EPYC, Intel Xeon).", "levels of the glass in our DFT code, once with HSE06 and twice with dielectric-dependent PBE0, 6 runs (105 atoms): 325 to 522 s each on 16 vCPUs (AMD EPYC).", "melt and quench of the insulator on the channel with PET-MAD, 10 runs (239 atoms): 685 to 4,599 s each on 16 vCPUs (AMD EPYC, Intel Xeon).", "r²SCAN relaxation of the stack in our DFT code, 10 runs (239 atoms): 248 to 460 s each on 16 vCPUs (AMD EPYC, Intel Xeon)."]}